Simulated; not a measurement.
{"formula": "La8P4Se3", "space_group": "C2/m", "property": "plasma frequency and Fermi velocity", "method": {"name": "r²SCAN+rVV10", "program": "The DFT code and BoltzTraP2 26.3.1", "known_error": "In our tests on 28 metals, its plasma frequencies missed the measured ones by 13% in the median and were mostly too high, most of all in the magnets Fe and FeSn, at 1.7 and 2.6 times the measured."}, "notes": ["BoltzTraP2 interpolated the bands from 2796 irreducible k-points. The sums over the Fermi surface are at 300 K, without spin–orbit coupling. The plasma frequency is Drude's, unscreened. All electrons are taken to have one mean free path λ, which isn't calculated. Correlations that make electrons heavier are left out."], "values": {"plasma_frequency_eV": 2.84, "rms_fermi_velocity_1e5_m_per_s": 4.08, "resistivity_times_mean_free_path_1e-16_ohm_m2": 28.2, "lowest_plasma_frequency_eV": 2.62, "highest_plasma_frequency_eV": 3.0, "resistivity_times_mean_free_path_along_best_axis_1e-16_ohm_m2": 26.6, "resistivity_times_mean_free_path_along_worst_axis_1e-16_ohm_m2": 31.4}, "structure": {"cell": {"a": 12.054, "b": 12.087, "c": 8.519, "beta": 134.79}, "sites": [["La", "4g", 0, 0.2445, 0], ["La", "4h", 0, 0.2445, 0.5], ["La", "4i", 0.2375, 0, 0.486], ["La", "4i", 0.2429, 0, 0.9909], ["P", "2a", 0, 0, 0], ["P", "2c", 0, 0, 0.5], ["P", "4e", 0.25, 0.25, 0], ["Se", "2d", 0, 0.5, 0.5], ["Se", "4f", 0.25, 0.25, 0.5]], "relaxed_in": "r²SCAN+rVV10", "starting_structure": "a calculated one from the Alexandria database"}, "ground_state": {"method": "r²SCAN+rVV10", "program": "dft", "energy_above_hull_meV_per_atom": 45, "magnetic_order": "none"}, "notes_on_the_results": {"notes": ["The plasma frequency is 3.00 eV at 20° from a, 2.88 along b and 2.62 at 20° from the normal to the ab plane, with a root mean square of 2.84. On their own k-mesh, these sums have 0.54 states per eV and atom at the Fermi level.", "The resistivity times λ is 26.6 × 10⁻¹⁶ Ω m² at 4° from [10−1], 27.1 along b and 31.4 at 22° from [101], with a harmonic mean of 28.2."]}, "run_times": {"this_property": ["r²SCAN+rVV10 single point with band energies, 10 runs (15 atoms, 5×5×5 k-mesh): from 25 s (bands at 60 k-points) to 2.1 min (bands at 1,398 k-points) on 16 vCPUs (AMD EPYC), summing to 9.4 min.", "BoltzTraP2, band interpolation and Boltzmann transport, 5 runs (15 atoms, 6 bands): from 3 s (60 irreducible k-points) to 49 s (2,796 irreducible k-points) on 4 vCPUs (AMD EPYC), summing to 68 s.", "Together these used 2.6 vCPU-hours."]}}